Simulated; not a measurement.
{"formula": "AgCu5Br12", "space_group": "P-1", "property": "altermagnetism and spin splitting", "method": {"name": "r²SCAN+U+rVV10 (U = 3 eV on Cu)", "program": "dft", "known_error": "Its classing of a given order agreed with a second analysis for all 137 antiferromagnets in our tests, so it is as sure as the calculated order and structure."}, "notes": ["In the calculated order, spins are opposed in all of the Cu3–Cu3 pairs at 3.50 Å and in none of the Cu1–Cu2 pairs at 3.51 Å. An element's sites are numbered as they come in the structure. The real crystal's pattern can be another.", "The remaining notes are on the crystal's structure and ground state.", "In our tests on five chlorides and bromides, the gap in r²SCAN with a U was up to 1.5 eV too narrow.", "r²SCAN+U+rVV10 can choose the wrong magnetic order, or give one to a crystal that really has none.", "Where Cu is beyond divalent, the gap and the moments can be false: r²SCAN with a U gave both to LaCuO₃, whose films are paramagnetic metals (Wang et al., arXiv:2504.07369, 2025)."], "values": {"is_altermagnet": false, "largest_spin_moment_within_a_sphere_μB": 0.47}, "structure": {"cell": {"a": 6.378, "b": 6.369, "c": 12.352, "alpha": 85.41, "beta": 80.73, "gamma": 68.01}, "sites": [["Ag", "1a", 0, 0, 0], ["Cu", "1f", 0.5, 0, 0.5], ["Cu", "2i", 0.1676, 0.6669, 0.501], ["Cu", "2i", 0.3351, 0.3336, -0.0003], ["Br", "2i", 0.0918, 0.3078, 0.8742], ["Br", "2i", 0.1525, 0.3886, 0.3815], ["Br", "2i", 0.1814, 0.9442, 0.6203], ["Br", "2i", 0.2662, 0.0476, 0.125], ["Br", "2i", 0.4258, 0.6159, 0.8786], ["Br", "2i", 0.4835, 0.7222, 0.381]], "relaxed_in": "r²SCAN+U+rVV10 (U = 3 eV on Cu)", "starting_structure": "a calculated one from the Alexandria database"}, "ground_state": {"method": "r²SCAN+U+rVV10", "program": "dft", "energy_above_hull_meV_per_atom": 4, "magnetic_order": "antiferromagnetic"}, "notes_on_the_results": {"notes": ["It isn't an altermagnet, since a translation takes one spin's atoms to the other's, which makes the two spins' bands the same at every k-point. None of the orders that were searched is one."]}}